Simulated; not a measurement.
{"formula": "Ba2HfO4", "space_group": "I4/mmm", "property": "point defect", "of": {"defect": "O vacancy", "site": ["O", "4e", 0, 0, 0.1561]}, "method": {"name": "DD-RSH-CAM supercell at one k-point, with the atoms held where r²SCAN left them after a search in PBEsol, and corrected for its size", "program": "VASP 6.6.1, with our DFT code for the band gap and the permittivities, and pydefect 0.10.1 for the correction", "known_error": "Seven anion vacancies' levels were 0.2 eV from measured ones on average."}, "notes": ["Charges from +2 to 0 were calculated, in a supercell of 63 atoms whose images lie 11.1 Å apart. There, at one mean-value k-point, away from Γ, VASP relaxed five defect structures with PBEsol, and then, with r²SCAN, the best at each charge that the defect held. A relaxation stops, often at its first step in the second functional, once it is predicted to gain under 4 meV more in the first or 8 meV in the second, and that gain is counted. One that runs out of steps may have up to 50 meV left. The size correction (after Kumagai and Oba) uses a static permittivity of 19 to 34 by axis. Of two sites it is on the one that is lowest at a charge of +2, by 0.51 eV in PBEsol. Its other charges were started only there, and on another site its levels may differ.", "VASP then ran DD-RSH-CAM on three of the defect's structures and on the perfect cell, with the atoms held. Those are the states that were stable in r²SCAN or might become so, and the hybrid hasn't tested any other charge. The valence-band top is the perfect cell's highest level, moved by r²SCAN's step from its k-point to the true top, and the gap of 6.1 eV is DD-RSH-CAM's by our DFT code. These values leave out spin–orbit coupling, which hardly changes the ground state's gap. DD-RSH-CAM's share of exact exchange falls from 100% at short range to 25% at long range, which is the inverse of the crystal's electronic permittivity, and is half way between at 0.3 Å. Where a band edge is made of d levels whose shell isn't full, DD-RSH-CAM's gap can be far too wide: by 1 to 3 eV in the monoxides from MnO to NiO (Liu et al., 2020, J. Phys.: Condens. Matter 32, 015502). In our tests it is 0.7 eV too wide in TiO₂, whose shell is empty, and in LiCoO₂, whose cobalt has no moment, it is 6.5 eV where HSE06 gives 4.2.", "The remaining notes are on the crystal's structure and ground state.", "The gap in r²SCAN is typically 20 to 30% too narrow, by our tests."], "caution": "Some of these results are doubtful; see the notes after them.", "values": {"host_band_gap_eV": 6.09, "stable_charges": [2, 1, 0], "further_charges_may_be_stable": true, "transition_levels": [{"charges": "+2/+1", "above_valence_band_eV": 3.62, "below_conduction_band_eV": 2.47}, {"charges": "+1/0", "above_valence_band_eV": 4.92, "below_conduction_band_eV": 1.17}]}, "structure": {"cell": {"a": 4.166, "c": 13.482}, "sites": [["Ba", "4e", 0, 0, 0.3524], ["Hf", "2a", 0, 0, 0], ["O", "4c", 0, 0.5, 0], ["O", "4e", 0, 0, 0.1561]], "relaxed_in": "r²SCAN", "starting_structure": "a calculated one from the Materials Project"}, "ground_state": {"method": "r²SCAN", "program": "our DFT code", "energy_above_hull_meV_per_atom": 0, "magnetic_order": "none"}, "notes_on_the_results": {"notes": ["As the Fermi level rises through the gap, the defect's charge goes from +2 to +1, then 0. (+2/+1) lies 3.62 eV above the valence-band top and 2.47 eV below the conduction-band bottom. (+1/0) lies 4.92 eV above the valence-band top and 1.17 eV below the conduction-band bottom. No negative state was found to be stable in the gap.", "Counting from the valence-band top, the study from r²SCAN's energies, in HSE06's gap of 4.9 eV, has (+2/+1) at 2.81 eV; (+1/0) at 4.14 eV. That puts (+2/+1) 2.05 eV and (+1/0) 0.72 eV below HSE06's conduction-band bottom.", "At a charge of +2, its nearest Hf (at first 2.10 Å away) moves about 0.2 Å outwards. At a charge of +1, with one unpaired electron and 39% of the atoms' spin on one Hf and one Ba, its nearest Hf (at first 2.10 Å away) moves about 0.15 Å outwards. At a charge of 0, its nearest Hf (at first 2.10 Å away) moves about 0.1 Å outwards.", "No run was made at a negative charge, since the search stops where PBEsol shows no level of the defect's own for more electrons, so such a state isn't ruled out."]}, "run_times": {"this_property": ["Our DFT code, r²SCAN DFPT permittivity and Born charges with their ground state (7 atoms, 72 k-points, further k-points of its own for the field's response): 18 s on 4 vCPUs (AMD EPYC).", "Our DFT code, RPA@r²SCAN dielectric matrix at one q-point with its ground state (7 atoms, 9 k-points, 1,050 empty bands, 150 eV screening cutoff): 12 s on 16 vCPUs (AMD EPYC).", "Our DFT code, DD-RSH-CAM single point (7 atoms, 75 k-points): 19 s on 16 vCPUs (AMD EPYC).", "Our DFT code, DD-RSH-CAM's screened stand-in single point with band energies (7 atoms, 75 k-points, bands at 6 k-points): 48 s on 16 vCPUs (AMD EPYC).", "Our DFT code, r²SCAN single point (7 atoms, 72 k-points): 5 s on 4 vCPUs (AMD EPYC).", "Our DFT code, HSE06 single point with band energies (7 atoms, 75 k-points, bands at 6 k-points): 46 s on 16 vCPUs (AMD EPYC).", "Our DFT code, r²SCAN single point with band energies (7 atoms, 147 k-points, bands at 4 k-points): 6 s on 4 vCPUs (AMD EPYC).", "Our DFT code, r²SCAN DFPT Γ-point phonons, permittivity and Born charges with their ground state (7 atoms, 72 k-points, further k-points of its own for the field's response): 35 s on 4 vCPUs (AMD EPYC).", "pydefect, finite-size charge corrections, 8 runs: 2 to 3 s each on 4 vCPUs, summing to 19 s.", "Its runs, timed or not, include those on the perfect crystal, and the semilocal search for the defect's structures."]}}